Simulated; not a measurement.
{"formula": "Sc2SeO6", "space_group": "P321", "property": "relaxed structure and formation energy", "method": {"name": "r²SCAN", "program": "dft", "known_error": "On oxides and halides in our tests, it missed measured formation enthalpies by 0.07 eV per atom and volumes by 1% on average. Its competing phases and elements may have used one too. Put on one zero, their energies agreed within 0.13 meV per atom in nine of ten, but about one magnetic run in fifty ended in another state."}, "notes": ["A learned potential took the relaxation's first steps, and DFT finished it. No distortion of lower symmetry was looked for, except any that an order of spins or orbitals brings, so the crystal may be unstable against one.", "The hull is built from a list of measured and predicted phases of these elements, in the same method. Most of those were relaxed by a learned potential and then loosely by DFT, which in a few left the potential's cell as it was.", "In our tests the cohesive energies of 22 transition metals missed by 0.4 eV per atom on average, and a compound carries its elements' errors in proportion.", "A label such as Sc1 counts that element's sites, in the structure's order.", "The formation energy is relative to hcp Sc (ferromagnetic in r²SCAN, unlike the real metal; the moments lower that metal by about 40 meV per Sc atom), trigonal Se and O₂ molecules.", "Our list of phases has no other structure of this formula, so none was compared.", "The gap in r²SCAN is typically 20 to 30% too narrow, by our tests."], "values": {"formation_energy_eV_per_atom": -2.439, "energy_above_hull_meV_per_atom": 31, "cohesive_energy_eV_per_atom": 5.51, "band_gap_eV": 2.96, "gap_is_direct": false, "least_direct_gap_eV": 3.08, "density_g_per_cm3": 4.42, "volume_Å3_per_atom": 11.05, "magnetic_order": "none", "dimensions_of_bonding": 3, "is_polar": false, "nearest_neighbours_Å": {"Se–O": 1.79, "Sc–O": 2.05}, "neighbours": {"Sc1": "6 O (2 at 2.07, 2 at 2.17 and 2 at 2.18 Å) [ScO₆ octahedron, angles 66 to 108°]", "Sc2": "6 O (2 at 2.05, 2 at 2.08 and 2 at 2.16 Å) [ScO₆ octahedron, angles 71 to 105°]", "Se1 and Se2": "6 O at 1.79 to 1.80 Å [SeO₆ octahedron, angles 83 to 94°]", "O1, O2 and O3": "1 Se at 1.79 to 1.80 Å and 2 Sc at 2.05 to 2.18 Å"}, "shortest_distances_of_other_pairs_Å": {"Sc–Sc": 3.72}, "lowest_mixture_of_other_formulas": [{"formula": "Sc2(SeO4)3", "space_group": "P2_1/c", "share_of_atoms": 0.63, "formation_energy_eV_per_atom": -1.654, "structure_is_from": "the Materials Project"}, {"formula": "Sc2O3", "space_group": "Ia-3", "share_of_atoms": 0.37, "formation_energy_eV_per_atom": -3.857, "structure_is_from": "the Materials Project"}], "energy_above_that_mixture_meV_per_atom": 31}, "structure": {"cell": {"a": 8.476, "c": 4.795}, "sites": [["Sc", "3e", 0.3742, 0, 0], ["Sc", "3f", 0.7096, 0, 0.5], ["Se", "1a", 0, 0, 0], ["Se", "2d", "1/3", "2/3", 0.4982], ["O", "6g", 0.0861, 0.201, 0.2087], ["O", "6g", 0.1336, 0.5844, 0.2846], ["O", "6g", 0.2268, 0.4654, 0.7129]], "relaxed_in": "r²SCAN", "before_relaxation": {"source": "a guess, made by putting other elements into another crystal's structure, and relaxing or resizing it with learned potentials", "space_group": "P321", "cell": {"a": 8.475, "c": 4.785}, "sites": [["Sc", "3e", 0.3748, 0, 0], ["Sc", "3f", 0.7103, 0, 0.5], ["Se", "1a", 0, 0, 0], ["Se", "2d", "1/3", "2/3", 0.4976], ["O", "6g", 0.0851, 0.2006, 0.21], ["O", "6g", 0.1335, 0.5855, 0.2835], ["O", "6g", 0.2265, 0.4658, 0.7127]]}}, "notes_on_the_results": {"notes": ["Through its 6 O, Sc1 shares an edge with 1 Se, and corners with 6 Sc (Sc–O–Sc 123 to 125°) and 4 Se. Through its 6 O, Sc2 shares edges with 2 Se, and corners with 6 Sc (Sc–O–Sc 123 to 125°) and 2 Se. Through its 6 O, each Se shares edges with 3 Sc, and corners with 6 Sc.", "The relaxed crystal is itself among the listed phases, one built by analogy with a form of Sc₂TeO₆.", "No moments survive from a start with parallel spins.", "The band gap is indirect, from M to Γ. The least direct gap lies at Γ."]}, "run_times": {"relaxation_and_ground_state": ["The learned potential PET-MAD, first guess at the structure, which DFT may not use (27 atoms): 11 s on 4 vCPUs (Intel Xeon).", "r²SCAN single point (27 atoms, 36 k-points, spin-polarised): 31 s on 4 vCPUs (AMD EPYC).", "r²SCAN single point (27 atoms, 180 k-points): 8 s on 16 vCPUs (AMD EPYC).", "r²SCAN relaxation (27 atoms, 36 k-points, 5 steps): 8 s on 16 vCPUs (AMD EPYC).", "r²SCAN single point with band energies (27 atoms, 36 k-points, bands at 54 k-points): 18 s on 16 vCPUs (AMD EPYC).", "r²SCAN single point with band energies, 2 runs (27 atoms, 36 k-points): 21 s (bands at 6 k-points) and 27 s (bands at 20 k-points) on 4 vCPUs (AMD EPYC).", "Together these used 15 vCPU-minutes."]}}